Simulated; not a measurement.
{"formula": "InSb", "space_group": "F-43m", "property": "relaxed structure and ground state", "method": {"name": "PBE", "program": "VASP 6.6.1", "in_general": "The crystal is relaxed with density functional theory in VASP, a plane-wave PAW code, using PBE, a GGA functional, with spin. DFT starts from a learned potential's guess (PET-MAD or PET-OMat) where that lies near the starting structure, and from the starting structure too where the guess goes far. A few collinear magnetic orders are tried wherever a moment survives, and the relaxation keeps the starting symmetry unless such an order lowers it. All this is at 0 K, for perfectly ordered crystals, without zero-point energy, spin–orbit coupling, a Hubbard U or long-range dispersion forces. VASP gives the energies, forces and stresses, and our own optimiser moves the atoms and the cell, with the stress corrected for the finite cutoff."}, "values": {"volume_Å3_per_atom": 36.49, "density_g_per_cm3": 5.38, "formation_energy_eV_per_atom": -0.122, "band_gap_eV": 0.0, "magnetic_order": "none"}, "structure": {"cell": {"a": 6.633}, "sites": [["In", "4a", 0, 0, 0], ["Sb", "4c", 0.25, 0.25, 0.25]], "relaxed_in": "PBE", "starting_structure": "a measured one from the Crystallography Open Database", "before_relaxation": {"space_group": "F-43m", "cell": {"a": 6.487}, "sites": [["In", "4a", 0, 0, 0], ["Sb", "4c", 0.25, 0.25, 0.25]]}}, "measured": ["Measured at an unlisted temperature: a = 6.478 Å (Wyckoff, Crystal Structures, volume 1, 1963; COD 9008853). The relaxed volume is 7.3% larger.", "The calculation began from the structure of COD 1538815 (Kolm et al., Physical Review 108, 965, 1957)."], "notes_on_the_results": {"notes": ["Relaxed InSb: space group F-43m, 2 atoms in the primitive cell, 36.49 Å³ per atom, 5.38 g/cm³", "Neighbours: In has 4 Sb at 2.87 Å [tetrahedron]. Sb has 4 In at 2.87 Å [tetrahedron].", "Formation energy: −0.122 eV per atom, from tetragonal In (space group I4/mmm) and rhombohedral Sb (space group R-3m).", "Magnetism: no moments survive from a start with parallel spins.", "Band gap (PBE): none, or under 0.05 eV, as the valence and conduction bands touch or nearly do. The density of states at the Fermi level, averaged over about 0.1 eV, is under 0.02 per eV per atom."]}, "run_times": {"this_calculation": ["VASP, PBE single point (2 atoms, 4×4×4 k-mesh, spin-polarised, light settings): 12 s on 16 vCPUs (AMD EPYC).", "The learned potential PET-OMat, finite-difference Hessian to precondition DFT's relaxation, 3 runs (2 atoms): 7 to 8 s each on 4 vCPUs (AMD EPYC), summing to 23 s.", "VASP, PBE relaxation, 3 runs (2 atoms, 3 steps): from 24 s (9×9×9 k-mesh) to 49 s (12×12×12 k-mesh) on 16 vCPUs (AMD EPYC), summing to 1.7 min.", "VASP, PBE single point with band energies (2 atoms, 9×9×9 k-mesh, bands at 248 k-points): 41 s on 16 vCPUs (AMD EPYC).", "Together these used 43 vCPU-minutes."]}}